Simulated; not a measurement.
{"material": "amorphous SiO₂/largely crystalline HfO₂ with an oxide layer of 75% Y and 25% W", "family": "dipole layers between amorphous silica and largely crystalline hafnia", "design": {"dopant": "Y", "codopant": "W", "share": 25}, "added_cations_1e14_per_cm2": {"W": 1.81, "Y": 5.44}, "method": "Learned potentials made this structure. NEP89 quenched the two films, and PET-MAD relaxed them, and then, with every mass set to 25 u, melted the middle of the stack at 5000 K, held it at 3200 K for 4.5 ps, cooled it to 1400 K in 9 ps and then to 100 K, and relaxed it. r²SCAN at 500 eV (PAW, Γ point, dipole correction) then relaxed it for up to 12 steps, towards 0.12 eV/Å. Atoms tagged 0 stayed where the potentials put them, and those tagged 2 moved as one body. The undoped stacks' and crystalline oxides' values were calculated beforehand in the DFT code, with the same PAW files. A threshold shift is the vacuum step of a blank, which is the same stack with a layer of HfO₂, less this stack's.", "check_against_measurements": "This method missed its check: for six elements, differences between mean shifts were 0.32 V off, where 0.25 was allowed and predicting no change gives 0.44. That supports a large change's direction, and not its size. The other quantities are unchecked. No measured shift was compared for W. Measured with Y alone, in other stacks: −0.14 V for 0.1 nm of its oxide, and −0.22 V for 0.7 nm (Zheng et al., IEEE Transactions on Electron Devices, 2022).", "limits": "There is no silicon channel, gate metal or fixed charge, and the layer was put at the interface by hand. The potentials have no explicit long-range electrostatics. PET-MAD's energies favour large dipoles more than r²SCAN's do, so it probably exaggerates differences between layers. The slab's free faces can set its gap. The melt's height is fixed by an assumed volume for each oxide, which the added thickness mostly repeats.", "note": "This is one small glass. Its step scatters from glass to glass by 0.6 to 1.2 V, depending on the layer, so only the mean of many is a prediction. A state's shares are as the DFT code divides it among the atoms, and another division would give other shares.", "zero_of_the_shifts": "The blank only adds HfO₂ to HfO₂, which should shift nothing, yet its vacuum step lies 0.26 ± 0.05 V from that of the stack with no layer, for an unknown cause. So the zero of these shifts is unsure by about that much, and those from the blank were mostly more negative than the measured ones.", "threshold_shift_of_all_cells_V": {"mean": -0.401, "standard_error": 0.072, "cells": 128, "mean_from_the_stack_with_no_layer": -0.137}, "r2SCAN": {"vacuum_step_hafnia_less_silica_eV": -1.627, "slab_gap_eV": 3.194, "highest_filled_state_shares": {"O": 0.94, "Si": 0.01, "Hf": 0.04, "Y": 0.01, "W": 0.0}, "lowest_empty_state_shares": {"O": 0.38, "Si": 0.0, "Hf": 0.07, "Y": 0.01, "W": 0.54}, "threshold_shift_V": -0.231, "largest_force_left_eV_per_angstrom": 0.103, "dopants": {"W": {"effective_coordination_number": 4.72, "oxygen_bond_angstrom": 1.857, "share_of_its_oxygens_on_Si": 0.0, "share_of_its_oxygens_on_Hf": 0.7}, "Y": {"effective_coordination_number": 5.77, "oxygen_bond_angstrom": 2.288, "share_of_its_oxygens_on_Si": 0.39, "share_of_its_oxygens_on_Hf": 0.57}}, "Si_O_Si_bridges": 43, "oxygens_on_one_Si": 10, "O_O_bonds": 0}, "structure_from_the_learned_potentials": {"cell_angstrom": [10.5, 10.5, 30.0], "elements": "O O Si O Si O O O O O Si Si O O O O O O O Si O O Si O O O O O Si O O O O Si O Si O Si O O Si O O O Si O O O Si O Si Si Si Si Si O O O O O O O O O Si Si Si Si O Si O Si Hf O O O Hf Hf O O O O O O Hf Hf O O O O O O O O O O O O O O O Hf Hf O O Hf Hf O O Hf Hf O O O Hf O O Hf Hf Hf O Hf O O O O O Hf O O Hf Hf O Hf O O O O Hf Hf O O Hf Hf O O O Y O O O O Y O O O O O W W Y O O Y Y O Y", "tags": "00010011011110000011101100110101000001010110010010111111110011111000000011221221212122212111122122222211211112222122112211212112221121111212111211111111111111111111111", "positions_angstrom": [[3.497, 2.172, 6.453], [4.709, 10.22, 8.78], [0.591, 2.062, 8.815], [7.42, 2.573, 9.474], [2.102, 1.363, 6.463], [1.678, 7.81, 5.355], [0.794, 2.03, 10.396], [3.044, 3.352, 10.796], [9.574, 1.588, 8.471], [8.598, 0.625, 10.777], [6.964, 4.038, 9.951], [9.511, 5.27, 11.583], [5.685, 4.015, 10.977], [1.025, 2.388, 5.798], [9.637, 4.157, 6.546], [4.038, 8.484, 6.007], [7.383, 0.137, 8.422], [5.687, 0.768, 6.613], [4.248, 7.273, 13.504], [4.142, 4.422, 11.297], [10.287, 6.034, 10.367], [10.448, 8.305, 9.088], [4.526, 1.001, 9.746], [8.173, 4.636, 10.857], [1.365, 6.654, 7.736], [8.922, 6.267, 8.166], [8.212, 7.669, 10.369], [2.322, 7.842, 10.009], [2.509, 8.99, 6.113], [8.519, 9.19, 12.528], [2.26, 10.498, 5.588], [3.08, 0.825, 10.431], [4.19, 7.248, 8.384], [8.236, 1.189, 9.29], [9.948, 6.637, 5.82], [6.011, 10.142, 7.754], [7.526, 5.428, 6.126], [3.822, 7.243, 9.949], [5.747, 3.474, 6.528], [5.249, 9.649, 12.89], [4.978, 2.168, 7.067], [10.47, 4.307, 12.385], [10.267, 9.858, 18.8], [4.911, 2.234, 8.71], [9.001, 5.64, 6.675], [4.773, 8.109, 10.905], [5.216, 6.1, 6.488], [1.629, 1.094, 8.011], [6.168, 9.857, 16.896], [0.963, 3.523, 8.175], [5.135, 8.099, 12.49], [9.441, 7.082, 9.458], [5.601, 0.675, 12.591], [2.219, 1.988, 11.163], [8.108, 7.72, 12.009], [3.814, 5.736, 10.454], [3.853, 4.618, 12.887], [2.021, 1.943, 12.731], [6.573, 4.87, 8.581], [2.074, 9.091, 7.666], [7.174, 0.962, 13.025], [5.542, 1.032, 11.012], [9.705, 0.934, 13.326], [4.799, 1.607, 13.623], [8.6, 0.319, 12.377], [6.244, 4.941, 6.974], [4.938, 7.596, 7.016], [1.471, 7.997, 8.661], [6.199, 8.6, 7.288], [1.042, 6.544, 6.137], [1.518, 5.007, 5.853], [0.704, 3.779, 6.572], [9.582, 4.08, 19.969], [4.562, 10.237, 20.851], [6.397, 6.492, 22.83], [9.897, 3.969, 22.64], [6.542, 9.615, 20.31], [8.146, 5.376, 23.122], [8.142, 9.256, 24.576], [9.283, 2.071, 19.646], [6.397, 3.967, 22.638], [6.457, 0.988, 19.41], [2.896, 6.491, 22.831], [8.141, 5.226, 20.915], [4.646, 5.377, 23.122], [1.145, 0.129, 23.108], [8.15, 6.817, 24.642], [8.256, 10.328, 21.056], [9.896, 1.248, 22.822], [10.205, 9.609, 16.073], [1.115, 7.652, 17.782], [6.487, 8.247, 16.673], [4.514, 5.277, 21.055], [4.644, 9.256, 24.58], [4.646, 6.816, 24.645], [0.917, 3.329, 19.997], [6.393, 9.22, 22.626], [4.644, 4.003, 24.591], [9.896, 6.494, 22.82], [4.644, 1.561, 24.636], [9.896, 9.223, 22.624], [6.397, 7.966, 24.212], [4.358, 1.225, 19.119], [3.784, 1.863, 17.325], [2.896, 9.217, 22.626], [3.518, 1.518, 15.35], [9.78, 9.041, 20.521], [1.047, 10.389, 21.004], [4.64, 3.205, 19.509], [1.145, 5.377, 23.121], [9.896, 7.964, 24.207], [1.147, 4.003, 24.593], [1.146, 1.56, 24.639], [8.736, 3.947, 18.058], [2.896, 7.966, 24.213], [2.895, 1.244, 22.82], [4.725, 3.519, 15.334], [1.335, 9.723, 17.196], [9.896, 2.71, 24.22], [6.396, 2.709, 24.218], [2.384, 10.4, 15.655], [2.763, 9.134, 20.493], [8.145, 4.003, 24.594], [5.197, 9.621, 18.225], [2.894, 3.967, 22.637], [1.592, 5.526, 20.912], [2.743, 1.847, 20.206], [4.644, 0.128, 23.106], [1.141, 6.816, 24.642], [6.396, 1.244, 22.824], [5.027, 7.373, 17.969], [2.94, 3.881, 20.483], [8.146, 1.561, 24.64], [0.846, 1.328, 19.458], [10.372, 5.727, 18.98], [2.684, 5.074, 18.662], [8.21, 8.297, 19.505], [1.144, 9.255, 24.578], [7.913, 1.819, 18.098], [8.146, 0.13, 23.107], [7.356, 4.497, 15.081], [5.548, 0.335, 15.802], [6.268, 5.86, 20.44], [2.896, 2.71, 24.216], [1.896, 2.622, 15.21], [0.796, 1.248, 17.497], [8.807, 6.266, 16.6], [8.88, 8.428, 17.339], [2.563, 10.265, 18.861], [6.618, 7.373, 12.591], [5.763, 7.723, 20.078], [7.67, 10.397, 17.301], [4.61, 4.062, 17.46], [8.68, 2.261, 16.1], [1.059, 7.893, 20.445], [3.297, 7.589, 19.219], [6.422, 2.766, 17.304], [5.984, 5.669, 18.51], [8.799, 4.533, 16.224], [1.526, 6.444, 19.189], [6.601, 2.281, 15.075], [4.436, 6.203, 16.481], [10.291, 4.341, 15.348], [5.171, 5.602, 14.458], [0.059, 1.279, 15.25], [9.007, 6.496, 12.581], [1.716, 3.927, 13.5]]}, "structure_after_r2SCAN": {"cell_angstrom": [10.5, 10.5, 30.0], "elements": "O O Si O Si O O O O O Si Si O O O O O O O Si O O Si O O O O O Si O O O O Si O Si O Si O O Si O O O Si O O O Si O Si Si Si Si Si O O O O O O O O O Si Si Si Si O Si O Si Hf O O O Hf Hf O O O O O O Hf Hf O O O O O O O O O O O O O O O Hf Hf O O Hf Hf O O Hf Hf O O O Hf O O Hf Hf Hf O Hf O O O O O Hf O O Hf Hf O Hf O O O O Hf Hf O O Hf Hf O O O Y O O O O Y O O O O O W W Y O O Y Y O Y", "tags": "00010011011110000011101100110101000001010110010010111111110011111000000011221221212122212111122122222211211112222122112211212112221121111212111211111111111111111111111", "positions_angstrom": [[3.497, 2.172, 6.453], [4.709, 10.22, 8.78], [0.591, 2.062, 8.815], [7.45, 2.575, 9.493], [2.102, 1.363, 6.463], [1.678, 7.81, 5.355], [0.825, 2.042, 10.389], [2.926, 3.515, 11.04], [9.574, 1.588, 8.471], [8.708, 0.54, 10.701], [6.965, 4.033, 9.938], [9.506, 5.255, 11.58], [5.664, 3.935, 10.929], [1.025, 2.388, 5.798], [9.637, 4.157, 6.546], [4.038, 8.484, 6.007], [7.383, 0.137, 8.422], [5.687, 0.768, 6.613], [4.299, 7.445, 13.531], [4.2, 4.486, 11.325], [10.273, 6.025, 10.362], [10.448, 8.305, 9.088], [4.578, 1.005, 9.75], [8.131, 4.65, 10.887], [1.365, 6.654, 7.736], [8.922, 6.267, 8.166], [8.197, 7.66, 10.336], [2.316, 7.83, 10.014], [2.509, 8.99, 6.113], [8.503, 9.16, 12.508], [2.26, 10.498, 5.588], [3.186, 0.981, 10.556], [4.19, 7.248, 8.384], [8.236, 1.189, 9.29], [9.948, 6.637, 5.82], [6.011, 10.142, 7.754], [7.526, 5.428, 6.126], [3.837, 7.296, 9.95], [5.747, 3.474, 6.528], [5.474, 9.744, 12.872], [4.978, 2.168, 7.067], [10.468, 4.29, 12.368], [11.091, 10.018, 18.448], [4.911, 2.234, 8.71], [9.001, 5.64, 6.675], [4.739, 8.228, 10.9], [5.216, 6.1, 6.488], [1.629, 1.094, 8.011], [6.938, 10.124, 16.587], [0.963, 3.523, 8.175], [5.156, 8.229, 12.469], [9.445, 7.08, 9.448], [5.814, 0.759, 12.491], [2.189, 2.057, 11.245], [8.105, 7.705, 11.966], [3.92, 5.786, 10.448], [4.053, 4.802, 12.899], [1.87, 1.984, 12.796], [6.573, 4.87, 8.581], [2.074, 9.091, 7.666], [7.389, 1.06, 12.878], [5.719, 0.954, 10.891], [9.885, 0.796, 13.23], [5.012, 1.816, 13.357], [8.742, 0.265, 12.298], [6.244, 4.941, 6.974], [4.938, 7.596, 7.016], [1.471, 7.997, 8.661], [6.199, 8.6, 7.288], [1.042, 6.544, 6.137], [1.518, 5.007, 5.853], [0.704, 3.779, 6.572], [10.449, 4.289, 19.687], [5.39, 10.468, 20.547], [7.233, 6.699, 22.516], [10.733, 4.176, 22.326], [7.378, 9.84, 20.015], [8.982, 5.584, 22.808], [8.978, 9.463, 24.261], [10.149, 2.273, 19.362], [7.233, 4.175, 22.324], [7.331, 1.225, 19.128], [3.732, 6.698, 22.517], [8.991, 5.444, 20.613], [5.482, 5.585, 22.808], [1.981, 0.336, 22.793], [8.986, 7.024, 24.328], [9.099, 10.541, 20.75], [10.732, 1.456, 22.508], [11.006, 9.723, 15.726], [2.015, 7.828, 17.459], [7.23, 8.518, 16.342], [5.342, 5.519, 20.753], [5.48, 9.464, 24.265], [5.482, 7.023, 24.331], [1.783, 3.544, 19.595], [7.229, 9.427, 22.312], [5.48, 4.21, 24.277], [10.732, 6.701, 22.506], [5.48, 1.768, 24.322], [10.732, 9.43, 22.31], [7.233, 8.174, 23.898], [5.213, 1.474, 18.855], [4.507, 2.202, 17.15], [3.732, 9.425, 22.311], [4.102, 1.925, 15.198], [10.607, 9.265, 20.192], [1.854, 10.62, 20.674], [5.522, 3.437, 19.282], [1.981, 5.584, 22.806], [10.732, 8.172, 23.893], [1.983, 4.21, 24.278], [1.982, 1.768, 24.324], [9.506, 4.148, 17.827], [3.732, 8.173, 23.898], [3.731, 1.451, 22.506], [5.479, 3.727, 15.102], [2.116, 9.916, 16.865], [10.732, 2.917, 23.906], [7.232, 2.917, 23.904], [3.072, 10.711, 15.327], [3.579, 9.379, 20.168], [8.981, 4.21, 24.28], [6.034, 9.886, 17.965], [3.73, 4.174, 22.322], [2.381, 5.719, 20.621], [3.592, 2.063, 19.934], [5.48, 0.335, 22.792], [1.977, 7.023, 24.328], [7.232, 1.451, 22.51], [5.857, 7.622, 17.717], [3.768, 4.097, 20.186], [8.982, 1.768, 24.326], [1.699, 1.55, 19.098], [11.218, 5.924, 18.64], [3.538, 5.304, 18.388], [9.014, 8.544, 19.186], [1.98, 9.463, 24.264], [8.773, 2.041, 17.8], [8.982, 0.338, 22.792], [8.048, 4.713, 14.871], [6.256, 0.627, 15.556], [7.111, 6.067, 20.149], [3.732, 2.917, 23.902], [2.489, 2.984, 15.031], [1.518, 1.425, 17.148], [9.356, 6.488, 16.47], [9.61, 8.661, 16.997], [3.37, 10.494, 18.525], [6.595, 7.355, 12.522], [6.609, 7.94, 19.797], [8.464, 10.654, 16.934], [5.482, 4.312, 17.237], [9.478, 2.553, 15.775], [1.881, 8.111, 20.129], [4.144, 7.826, 18.953], [7.235, 2.958, 17.043], [6.829, 5.91, 18.222], [9.474, 4.784, 15.998], [2.354, 6.662, 18.88], [7.347, 2.498, 14.822], [5.192, 6.44, 16.28], [10.979, 4.836, 15.112], [5.576, 5.822, 14.218], [0.771, 1.306, 14.796], [8.995, 6.493, 12.561], [1.882, 4.208, 13.386]]}, "run_times": ["melt and quench of 2 cells with the learned potential PET-MAD, 64 runs (167 atoms): 2,083 to 6,681 s each on 4 vCPUs (AMD EPYC, Intel Xeon).", "r²SCAN relaxation, 128 runs (167 atoms): 107 to 625 s each on 16 vCPUs (AMD EPYC, Intel Xeon).", "HSE06 single point, 4 runs (167 atoms): 434 to 575 s each on 16 vCPUs (AMD EPYC)."]}